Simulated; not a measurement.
{"series": "cod* → cyclo[CCH2CH2CHCHCH2CH2CH]* + H* (cod is 1,5-cyclooctadiene, C8H12), on the clean faces of conductors", "what_changes": "the face", "about": "These values are gathered from the members' own records, and the series may have further members that aren't given here. A pair of members is compared in the methods that have both. The methods disagree on it if two put it in opposite orders, each by more than any stated margin, and it's otherwise too close to tell if one is within that margin. Signs are counted likewise. A percentage is null where the mean size is within the margin. Agreement between methods doesn't show that they're right.", "quantities": [{"quantity": "the reaction's energy, in eV", "methods_and_checks": ["Plane-wave PAW DFT. rev-vdW-DF2 made the structures and vibrations, from starts that learned potentials proposed, and r²SCAN+rVV10, optB88-vdW and RPBE are single points on those structures. optB88-vdW is close kin to rev-vdW-DF2, so their agreement shows little, and RPBE has no dispersion, so it binds large fragments too weakly. A star marks what is adsorbed. Each fragment is alone in its cell on a clean face, where a film that grows is crowded and rough. Energies are electronic, with no zero-point energy unless they say so. Against 9 binding energies of H, O and small molecules on Ru, Rh and Ir, derived from measurements, the mean absolute error was 0.33 eV (29% of the mean size) in rev-vdW-DF2, 0.49 (43%) in r²SCAN+rVV10, 0.33 (29%) in optB88-vdW and 0.29 (25%) in RPBE. In rev-vdW-DF2, all of them were too strong. RPBE's error is mostly that of NH₃ and two alkanes, which it binds too weakly or not at all. In rev-vdW-DF2, 7 differences between them of over 0.2 eV (0.61 on average) were 25% off, and 100% had the right sign. So rev-vdW-DF2 missed our pass mark (0.2 eV and 25%, with differences under 50% off and 85% right in sign). Trends between faces are barely tested. No measured case had a halogen, a precursor or a large ligand, or was on Mo or a compound."], "members": [{"member": "Ir(100)", "rev-vdW-DF2": -0.25, "r²SCAN+rVV10": -0.43, "optB88-vdW": -0.1, "RPBE": -0.06}, {"member": "Ir(111)", "rev-vdW-DF2": -0.43, "r²SCAN+rVV10": -0.46, "optB88-vdW": -0.35, "RPBE": -0.35}, {"member": "Ir(211)", "rev-vdW-DF2": -0.42, "r²SCAN+rVV10": -0.59, "optB88-vdW": -0.26, "RPBE": -0.3}, {"member": "IrSi(011)", "rev-vdW-DF2": 0.44, "r²SCAN+rVV10": 0.32, "optB88-vdW": 0.53, "RPBE": 0.48}, {"member": "Rh(100)", "rev-vdW-DF2": -0.37, "r²SCAN+rVV10": -0.52, "optB88-vdW": -0.24, "RPBE": -0.18}, {"member": "Rh(211)", "rev-vdW-DF2": -0.22, "r²SCAN+rVV10": -0.31, "optB88-vdW": -0.05, "RPBE": 0.02}, {"member": "Ru(0001)", "rev-vdW-DF2": -0.43, "r²SCAN+rVV10": -0.47, "optB88-vdW": -0.38, "RPBE": -0.34}, {"member": "θ-CuAl₂(001)", "rev-vdW-DF2": 0.16, "r²SCAN+rVV10": 0.35, "optB88-vdW": 0.1, "RPBE": 0.46}, {"member": "θ-CuAl₂(101)", "rev-vdW-DF2": -0.1, "r²SCAN+rVV10": -0.38, "optB88-vdW": -0.05, "RPBE": 0.01}], "agreement": {"margin": 0.05, "all methods but RPBE": {"on_each_member's_sign": {"agree": 7, "disagree": 0, "too_close_to_tell": 2}, "on_each_pair's_order": {"agree": 24, "disagree": 4, "too_close_to_tell": 8}}, "all methods": {"on_each_member's_sign": {"agree": 7, "disagree": 0, "too_close_to_tell": 2}, "on_each_pair's_order": {"agree": 24, "disagree": 4, "too_close_to_tell": 8}}, "r²SCAN+rVV10 against rev-vdW-DF2": {"on_each_member's_sign": {"agree": 9, "disagree": 0}, "on_each_pair's_order": {"agree": 24, "disagree": 2, "too_close_to_tell": 10}, "mean_difference": -0.0967, "mean_absolute_difference_as_percent_of_the_mean_size": 44.3, "mean_absolute_difference_in_changes_between_members_as_percent_of_their_mean_size": 43.9}, "optB88-vdW against rev-vdW-DF2": {"on_each_member's_sign": {"agree": 7, "disagree": 0, "too_close_to_tell": 2}, "on_each_pair's_order": {"agree": 29, "disagree": 0, "too_close_to_tell": 7}, "mean_difference": 0.0911, "mean_absolute_difference_as_percent_of_the_mean_size": 33.3, "mean_absolute_difference_in_changes_between_members_as_percent_of_their_mean_size": 24.8}, "RPBE against rev-vdW-DF2": {"on_each_member's_sign": {"agree": 7, "disagree": 0, "too_close_to_tell": 2}, "on_each_pair's_order": {"agree": 29, "disagree": 0, "too_close_to_tell": 7}, "mean_difference": 0.151, "mean_absolute_difference_as_percent_of_the_mean_size": 48.2, "mean_absolute_difference_in_changes_between_members_as_percent_of_their_mean_size": 29.8}}}, {"quantity": "the barrier, as the rise from the reactants to the highest of them, the top and the products, in eV", "methods_and_checks": ["Plane-wave PAW DFT. rev-vdW-DF2 made the structures and vibrations, from starts that learned potentials proposed, and r²SCAN+rVV10, optB88-vdW and RPBE are single points on those structures. optB88-vdW is close kin to rev-vdW-DF2, so their agreement shows little, and RPBE has no dispersion, so it binds large fragments too weakly. A star marks what is adsorbed. Each fragment is alone in its cell on a clean face, where a film that grows is crowded and rough. Energies are electronic, with no zero-point energy unless they say so. Against 15 barriers of small molecules on Ru, Rh, Ir and NiAl, derived from measurements (three are those of functionals that match molecular beams, one of them RPBE), the mean absolute error was 0.41 eV (46% of the mean size) in rev-vdW-DF2, 0.50 (55%) in r²SCAN+rVV10, 0.35 (39%) in optB88-vdW and 0.16 (18%) in RPBE. On average rev-vdW-DF2 put the 7 from the gas 0.56 eV (77%) too low, the 5 splittings on the surface 0.29 eV (31%) too low and the 3 recombinations 0.28 eV (22%) too high. In rev-vdW-DF2, 29 differences between them of over 0.2 eV (0.87 on average) were 58% off, and 86% had the right sign. So rev-vdW-DF2 missed our pass mark (0.2 eV and 25%, with differences under 50% off and 85% right in sign). RPBE met it. Trends between faces are barely tested. No measured case had a halogen, a precursor or a large ligand, or was on Mo or a silicide."], "members": [{"member": "Ir(100)", "rev-vdW-DF2": 0.53, "r²SCAN+rVV10": 0.51, "optB88-vdW": 0.6, "RPBE": 0.6}, {"member": "Ir(111)", "rev-vdW-DF2": 0.13, "r²SCAN+rVV10": 0.09, "optB88-vdW": 0.25, "RPBE": 0.22}, {"member": "Ir(211)", "rev-vdW-DF2": 0.41, "r²SCAN+rVV10": 0.38, "optB88-vdW": 0.58, "RPBE": 0.65}, {"member": "IrSi(011)", "rev-vdW-DF2": 0.99, "r²SCAN+rVV10": 1.02, "optB88-vdW": 1.04, "RPBE": 1.08}, {"member": "Rh(100)", "rev-vdW-DF2": 0.37, "r²SCAN+rVV10": 0.25, "optB88-vdW": 0.53, "RPBE": 0.58}, {"member": "Rh(211)", "rev-vdW-DF2": 0.4, "r²SCAN+rVV10": 0.39, "optB88-vdW": 0.56, "RPBE": 0.67}, {"member": "Ru(0001)", "rev-vdW-DF2": 0.15, "r²SCAN+rVV10": 0.15, "optB88-vdW": 0.2, "RPBE": 0.22}, {"member": "θ-CuAl₂(001)", "rev-vdW-DF2": 1.35, "r²SCAN+rVV10": 1.35, "optB88-vdW": 1.39, "RPBE": 1.75}, {"member": "θ-CuAl₂(101)", "rev-vdW-DF2": 1.04, "r²SCAN+rVV10": 0.9, "optB88-vdW": 1.13, "RPBE": 1.33}], "agreement": {"margin": 0.05, "all methods but RPBE": {"on_each_member's_sign": {"agree": 9, "disagree": 0}, "on_each_pair's_order": {"agree": 29, "disagree": 1, "too_close_to_tell": 6}}, "all methods": {"on_each_member's_sign": {"agree": 9, "disagree": 0}, "on_each_pair's_order": {"agree": 28, "disagree": 2, "too_close_to_tell": 6}}, "r²SCAN+rVV10 against rev-vdW-DF2": {"on_each_member's_sign": {"agree": 9, "disagree": 0}, "on_each_pair's_order": {"agree": 31, "disagree": 0, "too_close_to_tell": 5}, "mean_difference": -0.0367, "mean_absolute_difference_as_percent_of_the_mean_size": 7.3, "mean_absolute_difference_in_changes_between_members_as_percent_of_their_mean_size": 12.8}, "optB88-vdW against rev-vdW-DF2": {"on_each_member's_sign": {"agree": 9, "disagree": 0}, "on_each_pair's_order": {"agree": 29, "disagree": 0, "too_close_to_tell": 7}, "mean_difference": 0.101, "mean_absolute_difference_as_percent_of_the_mean_size": 16.9, "mean_absolute_difference_in_changes_between_members_as_percent_of_their_mean_size": 12.6}, "RPBE against rev-vdW-DF2": {"on_each_member's_sign": {"agree": 9, "disagree": 0}, "on_each_pair's_order": {"agree": 28, "disagree": 1, "too_close_to_tell": 7}, "mean_difference": 0.192, "mean_absolute_difference_as_percent_of_the_mean_size": 32.2, "mean_absolute_difference_in_changes_between_members_as_percent_of_their_mean_size": 27.9}}}]}